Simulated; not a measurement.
{"formula": "CaSO3", "space_group": "P2_1/c", "property": "lattice thermal conductivity", "of": {"temperature_K": 600}, "method": {"name": "the phonons' Boltzmann equation with three-phonon, four-phonon and isotope scattering, and wave-like tunnelling between branches, on forces from r²SCAN", "program": "The DFT code, phono3py 4.13 and FourPhonon 1.3, with our own scripts for the force constants", "known_error": "In our test of r²SCAN near 300 K on 7 crystals with such strongly damped phonons, it was typically a factor of 1.4 from the measured value, and mostly too low."}, "notes": ["The crystal is taken as perfectly ordered, and any mixing of its elements on one kind of site, as in a solid solution, would usually lower the conductivity, and greatly if their masses differ widely.", "The conductivity is a mean over directions, for the perfect lattice as it is at 0 K, whether or not that survives to this temperature.", "The force constants were fitted to the forces in 70 randomly displaced supercells, with Born charges found by perturbation theory with r²SCAN.", "The strongest bonds set the cubic forces' share, which says little of a loosely held atom.", "The carriers' medians are weighted by the heat that each mode carries, and that of the free path needn't be the product of the other two. These medians follow whichever modes still carry the heat, so more scattering can raise them.", "Branches are counted from the lowest at each wavevector.", "The phonons' mesh has 343 wavevectors, and a listed mode's share of the heat is that of all its equivalent wavevectors together. The modes nearest Γ also stand for the longer waves that the mesh misses, so their shares, and those of the lowest frequencies, depend on the mesh. The four-phonon rates are sampled at random, so the lifetime and share of a mode that is scattered mostly that way can be far off.", "Tunnelling between branches is in the conductivity, and is left out of the shares of the heat and of the medians.", "An element's sites are numbered in the order in which the structure lists them.", "Wavevectors q are in the reciprocal axes of the conventional cell.", "The remaining notes are on the crystal's structure and ground state.", "The gap in r²SCAN is typically 20 to 30% too narrow, by our tests."], "caution": "Some of these results are doubtful; see the notes after them.", "values": {"conductivity_W_per_m_K": 1.9, "conductivity_by_axis_W_per_m_K": {"a": 1.3, "b": 2.1, "c": 2.0}, "principal_conductivities_W_per_m_K": [1.3, 2.1, 2.2], "isotopically_pure_conductivity_W_per_m_K": 1.9, "conductivity_in_100_nm_grains_W_per_m_K": 1.7, "conductivity_by_axis_within_one_100_nm_grain_W_per_m_K": {"a": 1.2, "b": 2.0, "c": 1.8}, "frequency_below_which_heat_is_carried_in_100_nm_grains_cm-1": {"50%": 77, "90%": 218}, "percent_of_heat_by_the_lowest_three_branches_in_100_nm_grains": 67, "lattice_thermal_diffusivity_mm2_per_s": 0.67, "isochoric_heat_capacity_MJ_per_m3_K": 2.83, "heat_carriers": {"median_free_path_nm": 5.9, "median_speed_km_per_s": 3.1, "median_lifetime_ps": 1.8, "percent_of_heat_capacity_that_carries_half_the_heat": 1.1}, "frequency_below_which_heat_is_carried_cm-1": {"50%": 71, "90%": 204}, "percent_of_heat_by_frequency_cm-1": {"0 to 50": 25, "50 to 100": 42, "100 to 150": 15, "150 to 200": 8, "200 to 250": 3, "250 to 300": 2, "300 to 350": 1, "over 350": 4}, "percent_of_heat_by_branch": {"1": 26, "2": 22, "3": 21, "4": 4, "5": 2, "6": 1, "7 to 60": 23}, "modes_that_carry_the_most_heat": [{"branch": 3, "at": "q = (0, 1/7, 1/7)", "equivalent_wavevectors": 4, "frequency_cm-1": 70, "speed_km_per_s": 6.3, "lifetime_ps": 2.9, "percent_of_heat": 2.5}, {"branch": 3, "at": "q = (0, 1/7, 0)", "equivalent_wavevectors": 2, "frequency_cm-1": 53, "speed_km_per_s": 7.2, "lifetime_ps": 3.6, "percent_of_heat": 2.2}, {"branch": 1, "at": "q = (1/7, 0, −1/7)", "equivalent_wavevectors": 2, "frequency_cm-1": 19, "speed_km_per_s": 2.7, "lifetime_ps": 22, "percent_of_heat": 2.1}, {"branch": 2, "at": "q = (0, 1/7, 0)", "equivalent_wavevectors": 2, "frequency_cm-1": 28, "speed_km_per_s": 3.8, "lifetime_ps": 12, "percent_of_heat": 2.1}, {"branch": 1, "at": "q = (1/7, 1/7, −1/7)", "equivalent_wavevectors": 4, "frequency_cm-1": 32, "speed_km_per_s": 3.1, "lifetime_ps": 9.8, "percent_of_heat": 2.1}, {"branch": 3, "at": "q = (0, 0, 1/7)", "equivalent_wavevectors": 2, "frequency_cm-1": 54, "speed_km_per_s": 6.9, "lifetime_ps": 3.4, "percent_of_heat": 2.0}, {"branch": 3, "at": "q = (1/7, 0, −1/7)", "equivalent_wavevectors": 2, "frequency_cm-1": 42, "speed_km_per_s": 5.3, "lifetime_ps": 5.2, "percent_of_heat": 1.9}, {"branch": 3, "at": "q = (1/7, 1/7, −1/7)", "equivalent_wavevectors": 4, "frequency_cm-1": 65, "speed_km_per_s": 6.0, "lifetime_ps": 2.3, "percent_of_heat": 1.8}], "heat_capacity_weighted_anharmonic_linewidth_percent_of_frequency": 4.9, "that_linewidth_without_four_phonon_scattering_percent": 3.2, "cubic_forces_at_classical_thermal_displacements_percent_of_harmonic": 20, "four_phonon_percent_of_heat_carrying_phonons_scattering": 21, "tunnelling_percent_of_conductivity": 29}, "structure": {"cell": {"a": 6.21, "b": 6.678, "c": 7.977, "beta": 127.73}, "sites": [["Ca", "4e", 0.165, 0.1425, 0.3781], ["S", "4e", 0.3411, 0.665, 0.5967], ["O", "4e", 0.0991, 0.685, 0.9876], ["O", "4e", 0.2158, 0.0105, 0.9424], ["O", "4e", 0.383, 0.5957, 0.7973]], "relaxed_in": "r²SCAN", "starting_structure": "a guess, made by putting other elements into another crystal's structure, and relaxing or resizing it with learned potentials"}, "ground_state": {"method": "r²SCAN", "program": "dft", "energy_above_hull_meV_per_atom": 85, "magnetic_order": "none"}, "notes_on_the_results": {"notes": ["The direction of the lowest principal value lies 5° from a.", "The conductivity would be 31% higher without four-phonon scattering, and unchanged in the relaxation-time approximation.", "Our own correction for the longest sound waves, which phono3py's mesh samples poorly, gives 10% of the conductivity.", "The grains' walls are taken to scatter every phonon. The conductivity in grains includes 0.56 W/(m K) of tunnelling, which was calculated again with the walls' scattering added to the modes' widths. The values by axis within one grain include tunnelling.", "Tunnelling isn't calculated again for the mean values without four-phonon scattering and with one isotope of each element, but is held at 0.56 W/(m K).", "By the fitted force constants, the lowest optical mode at Γ is 112 cm⁻¹, with 47% of its kinetic energy on O (22% on O1 and 18% on O3), 30% on Ca and 23% on S; and the lowest mode of the waves that double the cell, at q = (1/2, 0, 1/2), is 66 cm⁻¹, with 40% of its kinetic energy on O (16% on O3 and 13% on O1), 37% on Ca and 23% on S. A mode can be low because its atoms are heavy, so these shares needn't show which atom is held most loosely.", "At 600 K its phonons are strongly damped. Heat then also shifts their frequencies, which is left out, and can change the value by a third or more.", "A separate calculation of its harmonic spectrum, by frozen waves, found no imaginary mode at its own wavevectors."]}, "run_times": {"this_property": ["Drawing of randomly displaced supercells: 2 s on 4 vCPUs (AMD EPYC).", "r²SCAN single point, 62 runs: from 8 s (100 atoms, 2 k-points) to 51 s (100 atoms, 2×2×2 k-mesh) on 16 vCPUs (Intel Xeon), summing to 16 min.", "r²SCAN single point, 12 runs: from 9 s to 23 s (both of those: 60 atoms, 4 k-points) on 4 vCPUs, summing to 3.7 min.", "r²SCAN DFPT permittivity and Born charges with their ground state (20 atoms, 36 k-points, further k-points of its own for the field's response): 22 s on 16 vCPUs (Intel Xeon).", "phono3py and FourPhonon, phonon Boltzmann transport with three-phonon scattering and randomly sampled four-phonon processes, after a fit of force constants to given forces (20 atoms, 343 three-phonon q-points): 4.8 min on 16 vCPUs (AMD EPYC).", "Together these used 5.8 vCPU-hours."]}}